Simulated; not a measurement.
{"material": "Mo(110) on In₂O₃(0001) (corundum structure)", "family": "metal films on oxides and halides", "design": {"metal": "Mo(110)", "substrate": "rh-In2O3(0001)"}, "interface": "Mo(110) on In₂O₃(0001) (corundum structure)", "metal_structure": "bcc", "model": "A clean film on a clean face, at 0 K. It is strained to a common cell with at least six of its atoms to a layer, and never to a smaller one or a multiple of that, even where the two lattices match, so it usually meets the face at many different sites. The work of adhesion is the work to part them, or twice the metal's surface energy if that is less. The contact angle follows from it by the Young–Dupré equation.", "method": "r²SCAN+rVV10 with PAW at 450 eV, in the DFT code. The learned potential PET-MAD searched for the face's reconstruction and the film's placing, and DFT relaxed the lowest that it found, with the ceramic's lower half held and the film's outer layers rigid. There is no dipole correction. Each material's crystal and surface energy, and an insulator's band edges, were calculated once beforehand, and aren't among this design's timed runs.", "check_against_measurements": {"summary": "The work of adhesion was compared with published wetting, mostly read at second hand (Harding 1970, Ogino 1973, Li 1992, Gladkikh 2015, and others). Nearly all is of liquid drops, whose works were divided by 0.78, the median ratio of the liquids' measured tensions to the calculated surface energies. On 46 pairs, changes were 0.73 J/m² off, against 0.84 for predicting none, but changes of substrate alone were no better than predicting none, and Fe, Co and Ni on silica came out about 1 J/m² too low. So the least change is supported only for a change of metal. A single contact angle, fitted to all pairs, does better, at 0.60. Pairs that reacted in the laboratory were left out, though some are allowed here, such as Ti on MgO. The angle was not scored, and the height and the barrier are unchecked. Three pairs that were found later, on Y₂O₃ and BaTiO₃, were missed by 0.4 to 0.6 J/m², and leave those figures nearly as they are. Only 16 of the listed crystals were compared, so the rest are unchecked, as are films of Sb, Bi and compounds.", "properties": {"work of adhesion": {"bar": "missed, with an error in a change of 0.73 J/m² where at most 0.45 was allowed, and 73% of signs right where 80% were needed", "least_change_taken_as_resolved": "0.8 J/m²"}}, "failed": {"a work of adhesion's change between two substrates": "an error in a change of 0.68 J/m², against a bar of 0.45 and 0.60 for predicting no change"}}, "warnings": ["A barrier below about 1 eV may be no barrier at all, since r²SCAN's Fermi level stops near its own conduction edge, which lies up to 0.8 eV below HSE06's."], "caution": "Some of these results are doubtful; see the notes after them.", "work_of_adhesion_J_per_m2": 1.89, "work_to_part_J_per_m2": 1.89, "work_to_part_before_sides_relax_J_per_m2": 2.88, "work_to_part_by_PET_MAD_J_per_m2": 1.4, "contact_angle_degrees": 116, "metal_surface_energy_J_per_m2": 3.37, "ceramic_surface_energy_mean_of_both_faces_J_per_m2": 1.58, "first_layer_above_highest_ceramic_atom_angstrom": 1.96, "first_layer_to_nearest_ceramic_atom": {"Mo–In": {"least_angstrom": 2.67, "mean_angstrom": 3.03}, "Mo–O": {"least_angstrom": 2.12, "mean_angstrom": 2.42}}, "in_the_top_angstrom_of_a_cell_of_the_bare_face": "1 In and 3 O", "area_angstrom2": 104.7, "film_principal_strains": [0.0603, -0.058], "angle_as_laid_between_film_shortest_in_plane_bond_and_face_shortest_repeat_degrees": 21.8, "k_mesh": [5, 2, 1], "electron_barrier_with_HSE06_edges_eV": -1.29, "ceramic_HSE06_gap_on_its_mesh_eV": 2.8, "barrier_range_over_the_middle_atoms_eV": 0.74, "barrier_definition": "The bulk's HSE06 conduction edge, lined up on the electrostatic potential at the slab's middle atoms, less the slab's r²SCAN+rVV10 Fermi level. The range is the span of those atoms' line-ups. That span is between single sites of a thin, relaxed slab, and isn't the mean's error. In 173 test designs the innermost atoms alone moved the mean by at most about 0.25 eV.", "bulk_HSE06_and_r2SCAN_edges_seconds_on_16_CPUs": 55, "structure_relaxed_by_PET_MAD": {"cell_angstrom": [[5.497, 0.0, 0.0], [-0.0, 19.043, 0.0], [0.0, 0.0, 27.551]], "elements": ["In", "In", "In", "In", "O", "O", "O", "O", "O", "O", "O", "O", "O", "O", "O", "O", "In", "In", "In", "In", "In", "In", "In", "In", "O", "O", "O", "O", "O", "O", "O", "O", "O", "O", "O", "O", "In", "In", "In", "In", "In", "In", "In", "In", "O", "O", "O", "O", "O", "O", "O", "O", "O", "O", "O", "O", "In", "In", "In", "In", "In", "In", "In", "In", "O", "O", "O", "O", "O", "O", "O", "O", "O", "O", "O", "O", "In", "In", "In", "In", "Mo", "Mo", "Mo", "Mo", "Mo", "Mo", "Mo", "Mo", "Mo", "Mo", "Mo", "Mo", "Mo", "Mo", "Mo", "Mo", "Mo", "Mo", "Mo", "Mo", "Mo", "Mo", "Mo", "Mo", "Mo", "Mo", "Mo", "Mo", "Mo", "Mo", "Mo", "Mo", "Mo", "Mo", "Mo", "Mo", "Mo", "Mo", "Mo", "Mo", "Mo", "Mo", "Mo", "Mo", "Mo", "Mo", "Mo", "Mo", "Mo", "Mo", "Mo", "Mo", "Mo", "Mo", "Mo", "Mo", "Mo", "Mo", "Mo", "Mo"], "positions_angstrom": [[2.747, 11.11, 5.5], [5.496, 15.871, 5.5], [2.747, 1.589, 5.5], [5.496, 6.35, 5.5], [0.769, 11.215, 5.641], [3.518, 15.975, 5.641], [0.769, 1.693, 5.641], [3.518, 6.454, 5.641], [0.897, 14.105, 5.643], [3.646, 18.866, 5.643], [0.897, 4.583, 5.643], [3.646, 9.344, 5.643], [3.828, 12.77, 5.644], [1.08, 17.53, 5.644], [3.828, 3.248, 5.644], [1.08, 8.009, 5.644], [5.497, 9.523, 6.588], [2.748, 14.283, 6.588], [5.497, 0.001, 6.588], [2.748, 4.762, 6.588], [5.497, 12.696, 7.047], [2.748, 17.457, 7.047], [5.497, 3.174, 7.047], [2.749, 7.935, 7.047], [4.664, 10.962, 8.082], [1.915, 15.723, 8.082], [4.664, 1.441, 8.082], [1.915, 6.201, 8.082], [1.918, 12.838, 8.079], [4.667, 17.598, 8.079], [1.918, 3.316, 8.079], [4.667, 8.077, 8.079], [4.413, 14.285, 8.082], [1.664, 0.003, 8.082], [4.413, 4.764, 8.082], [1.664, 9.524, 8.082], [2.749, 11.108, 8.978], [-0.0, 15.869, 8.978], [2.749, 1.587, 8.978], [-0.0, 6.348, 8.978], [0.003, 9.49, 9.585], [2.734, 14.286, 9.6], [-0.022, 0.015, 9.582], [2.752, 4.831, 9.58], [3.583, 9.72, 10.559], [0.833, 14.427, 10.617], [3.572, 0.26, 10.601], [0.861, 4.914, 10.566], [3.538, 12.529, 10.588], [0.731, 17.317, 10.54], [3.418, 3.413, 11.036], [0.959, 7.818, 10.546], [0.843, 10.835, 11.044], [3.748, 15.88, 10.572], [1.014, 1.668, 10.52], [3.94, 6.36, 10.56], [-0.006, 12.732, 11.639], [2.61, 17.482, 11.518], [-0.034, 3.246, 11.6], [2.928, 7.931, 11.546], [2.853, 11.118, 12.093], [-0.138, 15.903, 12.03], [2.568, 1.579, 12.046], [0.222, 6.421, 12.01], [4.711, 14.163, 13.033], [1.755, 18.937, 12.925], [5.04, 4.839, 13.155], [2.322, 9.311, 13.094], [4.496, 11.446, 13.39], [1.636, 16.204, 13.063], [4.307, 1.96, 13.145], [2.139, 6.499, 12.968], [1.648, 12.522, 13.073], [4.15, 17.345, 12.993], [1.403, 2.94, 13.159], [4.682, 7.921, 13.008], [0.266, 9.723, 13.033], [2.663, 14.364, 13.32], [-0.277, 19.112, 13.208], [2.91, 4.545, 13.055], [8.53, 3.919, 15.708], [6.238, 2.647, 15.249], [9.206, 1.438, 15.356], [7.916, 6.508, 15.243], [5.457, 5.231, 15.265], [7.663, 9.061, 15.284], [4.964, 7.719, 15.24], [7.32, 11.602, 15.426], [4.672, 10.347, 15.497], [7.004, 14.075, 15.72], [9.971, 12.818, 15.315], [6.894, 16.594, 15.284], [9.765, 15.378, 15.555], [6.781, 19.143, 15.446], [9.473, 17.84, 15.421], [10.096, 3.304, 17.622], [7.49, 2.011, 17.598], [4.978, 0.778, 17.548], [9.626, 5.876, 17.553], [7.026, 4.598, 17.602], [9.187, 8.354, 17.522], [6.646, 7.119, 17.499], [8.818, 10.914, 17.584], [6.261, 9.624, 17.54], [8.553, 13.447, 17.611], [5.905, 12.151, 17.584], [8.225, 16.011, 17.588], [5.597, 14.754, 17.675], [7.933, 18.533, 17.596], [5.349, 17.31, 17.558], [8.552, 3.936, 19.828], [5.987, 2.666, 19.828], [8.919, 1.397, 19.828], [8.186, 6.475, 19.828], [5.62, 5.206, 19.828], [7.819, 9.014, 19.828], [5.254, 7.745, 19.828], [7.453, 11.553, 19.828], [4.887, 10.284, 19.828], [7.086, 14.092, 19.828], [10.018, 12.823, 19.828], [6.72, 16.631, 19.828], [9.652, 15.362, 19.828], [6.353, 19.17, 19.828], [9.285, 17.901, 19.828], [10.018, 3.301, 22.051], [7.453, 2.032, 22.051], [4.887, 0.762, 22.051], [9.652, 5.84, 22.051], [7.086, 4.571, 22.051], [9.285, 8.379, 22.051], [6.72, 7.11, 22.051], [8.918, 10.918, 22.051], [6.353, 9.649, 22.051], [8.552, 13.457, 22.051], [5.987, 12.188, 22.051], [8.185, 15.996, 22.051], [5.62, 14.727, 22.051], [7.819, 18.536, 22.051], [5.254, 17.266, 22.051]]}, "structure_relaxed_by_DFT": {"cell_angstrom": [[5.497, 0.0, 0.0], [-0.0, 19.043, 0.0], [0.0, 0.0, 27.551]], "elements": ["In", "In", "In", "In", "O", "O", "O", "O", "O", "O", "O", "O", "O", "O", "O", "O", "In", "In", "In", "In", "In", "In", "In", "In", "O", "O", "O", "O", "O", "O", "O", "O", "O", "O", "O", "O", "In", "In", "In", "In", "In", "In", "In", "In", "O", "O", "O", "O", "O", "O", "O", "O", "O", "O", "O", "O", "In", "In", "In", "In", "In", "In", "In", "In", "O", "O", "O", "O", "O", "O", "O", "O", "O", "O", "O", "O", "In", "In", "In", "In", "Mo", "Mo", "Mo", "Mo", "Mo", "Mo", "Mo", "Mo", "Mo", "Mo", "Mo", "Mo", "Mo", "Mo", "Mo", "Mo", "Mo", "Mo", "Mo", "Mo", "Mo", "Mo", "Mo", "Mo", "Mo", "Mo", "Mo", "Mo", "Mo", "Mo", "Mo", "Mo", "Mo", "Mo", "Mo", "Mo", "Mo", "Mo", "Mo", "Mo", "Mo", "Mo", "Mo", "Mo", "Mo", "Mo", "Mo", "Mo", "Mo", "Mo", "Mo", "Mo", "Mo", "Mo", "Mo", "Mo", "Mo", "Mo", "Mo", "Mo"], "positions_angstrom": [[2.747, 11.11, 5.5], [5.496, 15.871, 5.5], [2.747, 1.589, 5.5], [5.496, 6.35, 5.5], [0.769, 11.215, 5.641], [3.518, 15.975, 5.641], [0.769, 1.693, 5.641], [3.518, 6.454, 5.641], [0.897, 14.105, 5.643], [3.646, 18.866, 5.643], [0.897, 4.583, 5.643], [3.646, 9.344, 5.643], [3.828, 12.77, 5.644], [1.08, 17.53, 5.644], [3.828, 3.248, 5.644], [1.08, 8.009, 5.644], [5.497, 9.523, 6.588], [2.748, 14.283, 6.588], [5.497, 0.001, 6.588], [2.748, 4.762, 6.588], [5.497, 12.696, 7.047], [2.748, 17.457, 7.047], [5.497, 3.174, 7.047], [2.749, 7.935, 7.047], [4.664, 10.962, 8.082], [1.915, 15.723, 8.082], [4.664, 1.441, 8.082], [1.915, 6.201, 8.082], [1.918, 12.838, 8.079], [4.667, 17.598, 8.079], [1.918, 3.316, 8.079], [4.667, 8.077, 8.079], [4.413, 14.285, 8.082], [1.664, 0.003, 8.082], [4.413, 4.764, 8.082], [1.664, 9.524, 8.082], [2.749, 11.108, 8.978], [-0.0, 15.869, 8.978], [2.749, 1.587, 8.978], [-0.0, 6.348, 8.978], [0.014, 9.489, 9.594], [2.728, 14.281, 9.612], [-0.03, 0.016, 9.588], [2.754, 4.834, 9.582], [3.599, 9.722, 10.558], [0.83, 14.423, 10.636], [3.566, 0.233, 10.622], [0.862, 4.908, 10.544], [3.538, 12.545, 10.604], [0.716, 17.317, 10.536], [3.408, 3.396, 11.005], [0.985, 7.819, 10.524], [0.83, 10.83, 11.067], [3.731, 15.877, 10.581], [1.001, 1.664, 10.495], [3.953, 6.349, 10.553], [-0.007, 12.73, 11.668], [2.587, 17.487, 11.54], [-0.054, 3.252, 11.582], [2.957, 7.93, 11.548], [2.84, 11.114, 12.079], [-0.16, 15.906, 12.026], [2.534, 1.583, 12.024], [0.262, 6.422, 11.992], [4.733, 14.181, 13.104], [1.734, 18.957, 12.962], [5.103, 4.861, 13.164], [2.326, 9.313, 13.089], [4.464, 11.488, 13.394], [1.589, 16.25, 13.067], [4.254, 1.945, 13.13], [2.171, 6.515, 12.961], [1.639, 12.477, 13.132], [4.12, 17.31, 13.034], [1.339, 2.893, 13.13], [4.717, 7.905, 12.996], [0.258, 9.72, 13.025], [2.634, 14.384, 13.207], [-0.316, 19.106, 13.127], [2.922, 4.532, 13.03], [8.511, 3.94, 15.632], [6.25, 2.654, 15.21], [9.208, 1.458, 15.303], [7.962, 6.492, 15.209], [5.452, 5.218, 15.225], [7.684, 9.054, 15.253], [4.993, 7.717, 15.236], [7.342, 11.601, 15.413], [4.696, 10.358, 15.47], [7.001, 14.089, 15.619], [10.009, 12.83, 15.216], [6.891, 16.597, 15.271], [9.769, 15.356, 15.472], [6.789, 19.204, 15.353], [9.458, 17.857, 15.352], [10.094, 3.302, 17.583], [7.497, 2.022, 17.566], [4.973, 0.781, 17.501], [9.637, 5.857, 17.539], [7.034, 4.598, 17.563], [9.214, 8.362, 17.493], [6.666, 7.118, 17.475], [8.842, 10.923, 17.555], [6.291, 9.629, 17.522], [8.561, 13.452, 17.57], [5.929, 12.171, 17.552], [8.218, 16.02, 17.54], [5.594, 14.744, 17.596], [7.928, 18.558, 17.534], [5.345, 17.302, 17.516], [8.555, 3.944, 19.768], [5.99, 2.674, 19.768], [8.922, 1.404, 19.768], [8.189, 6.483, 19.768], [5.623, 5.213, 19.768], [7.822, 9.022, 19.768], [5.257, 7.752, 19.768], [7.456, 11.561, 19.768], [4.89, 10.291, 19.768], [7.089, 14.1, 19.768], [10.021, 12.83, 19.768], [6.723, 16.639, 19.768], [9.655, 15.369, 19.768], [6.356, 19.178, 19.768], [9.288, 17.908, 19.768], [10.021, 3.309, 21.991], [7.456, 2.039, 21.991], [4.89, 0.77, 21.991], [9.655, 5.848, 21.991], [7.089, 4.578, 21.991], [9.288, 8.387, 21.991], [6.723, 7.117, 21.991], [8.922, 10.926, 21.991], [6.356, 9.656, 21.991], [8.555, 13.465, 21.991], [5.99, 12.196, 21.991], [8.189, 16.004, 21.991], [5.623, 14.735, 21.991], [7.822, 18.543, 21.991], [5.257, 17.274, 21.991]]}, "notes_on_the_results": {"known_limit": "The size of a negative barrier is unsure. Such a value says only that this method finds no barrier, with r²SCAN+rVV10's Fermi level above even HSE06's bulk conduction edge. Electrons can then enter the ceramic and bend its bands over 1 to 3 nm, so the value depends on the depth at which it's read, which here is the middle of a thin slab. On TiO₂ and titanates, and less so on NaTaO₃ and WO₃, a negative value may come more from the line-up than from bending, as it depends on which atoms place the edge. Which atoms place the edge correctly wasn't established.", "warnings": ["The ceramic's highest atom, from which the height is taken, is one O that stands 0.32 Å higher than the top of the bare face. It needn't have risen alone."]}, "run_times": ["search of a film's placings with PET-MAD (140 atoms): 122 s on 16 vCPUs (AMD EPYC).", "r²SCAN+rVV10 relaxation of a slab, 5 runs (60 to 140 atoms): 30 to 640 s each on 16 vCPUs (AMD EPYC, Intel Xeon).", "r²SCAN+rVV10 levels of a slab (140 atoms): 207 s on 16 vCPUs (Intel Xeon)."]}